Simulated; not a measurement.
{"formula": "CdTeO3", "space_group": "Pnma", "property": "the gap and the moments in a hybrid functional", "method": {"name": "a hybrid functional, starting from the crystal as relaxed in r²SCAN", "program": "dft", "settings": {"hybrid": "r2SCAN0"}, "run_in": "r²SCAN0", "as_run": ["The DFT code calculated the crystal as relaxed in r²SCAN, with no atom moved, in r²SCAN0, which has 25% exact exchange at every range, with the rest of exchange and correlation from r²SCAN."], "in_general": "Bands and any moments are made self-consistent in the hybrid from the ground state's magnetic order, with atoms held and without spin–orbit coupling. The less a crystal screens, the more exact exchange it needs. In our tests against 125 nonmagnetic solids' measured gaps, HSE06 was mostly nearer where PBE0 gave under 5 eV, which averaged 0.5 too wide. PBE0 was nearer above. Beyond 6.5 eV both fell short. The DFT code gives the levels and the moments, and our own scripts find the band edges among them."}, "notes": ["The DFT code calculated the crystal as relaxed in r²SCAN, with no atom moved, in r²SCAN0, which has 25% exact exchange at every range, with the rest of exchange and correlation from r²SCAN."], "structure": {"cell": {"a": 7.493, "b": 14.566, "c": 11.082}, "sites": [["Cd", "8d", 0.0346, 0.0008, 0.2331], ["Cd", "8d", 0.216, 0.1327, 0.9781], ["Te", "4c", 0.1935, 0.25, 0.2311], ["Te", "4c", 0.4218, 0.25, 0.7304], ["Te", "8d", 0.1947, 0.085, 0.5008], ["O", "4c", 0.1543, 0.25, 0.8522], ["O", "4c", 0.3479, 0.25, 0.0971], ["O", "8d", 0.0195, 0.6501, 0.3327], ["O", "8d", 0.0569, 0.1519, 0.1712], ["O", "8d", 0.083, 0.5965, 0.0772], ["O", "8d", 0.1358, 0.5207, 0.5915], ["O", "8d", 0.2338, 0.5085, 0.8685]], "relaxed_in": "r²SCAN", "starting_structure": "a measured one from the Crystallography Open Database"}, "values": {"band_gap_by_r²SCAN0_in_eV": 4.82}, "notes_on_the_results": {"notes": ["Band gap (r²SCAN0): 4.82 eV, indirect, from Γ to a point near k = (0.29, 0, 0). At their nearest, the two edges' k-points lie 0.24 Å⁻¹ apart. The least direct gap is 4.93 eV, at a point near k = (0.19, 0, 0). r²SCAN's own gap is 3.07 eV, and its least direct gap is 3.16 eV. Here k is in the reciprocal axes of the conventional cell."]}, "run_times": {"this_calculation": ["r²SCAN0 single point with band energies (80 atoms, 4 k-points, bands at 3 k-points): 69 s on 32 vCPUs (AMD EPYC)."]}}